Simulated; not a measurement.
{"film": "amorphous In–Ga–Zn oxide (In:Ga:Zn = 2:1:1)", "defect": "one N in place of an O", "series": "N atoms in place of O in amorphous In–Ga–Zn oxide (In:Ga:Zn = 2:1:1), from site to site", "method": "Plane-wave PAW DFT in our DFT code, at the one k-point (¼, ¼, ¼) and at the film's own fixed lattice. r²SCAN found the structures, with the middle of a smooth cutoff at 330 eV in the searches and then at 540 eV. HSE06, DD-PBE0 and HISS are single points at those structures, at 510 eV. DD-PBE0 has 1/ε∞ = 0.267 of exact exchange, by the film's calculated ε∞, and HISS is a double range-separated hybrid. An even number of electrons was relaxed without spin, and then tested for a lower magnetic state in r²SCAN, but not in the hybrids. \"HSE06, relaxed\" is no single point, but has each structure converged again in HSE06. At each charge DFT relaxed starting structures about the site. Where a first round of those gave a form of the wanted sort, with an even number of electrons, a learned potential proposed more. The lowest form of that sort was taken, which needn't be the lowest in the cell. Where hops were searched, it then settled, step by step, into any lower minimum that it reaches with its charge kept, either over less than 0.2 eV or, if that minimum is no hop away, by a way no higher than its lowest hop. The film wasn't annealed about it. At −1 it's the ion N³⁻ at the chosen O's site, or within 2.5 Å of it. At 0 that N has one hole, and at +1 it's bonded to a neighbouring O, wherever the two then lie. A lone N with two holes, or one that is bonded to several O, wasn't searched. A single hole counts as trapped if two atoms have at least 0.45 of its spin in r²SCAN, by Hirshfeld's moments. r²SCAN tends to spread a hole, and to distort the film too little about it. It may find none where a hybrid would, and the hybrids' single points may bind one too weakly. That, or a missed form, would make the correlation energy U too low. A formation energy has the Fermi level at the same method's conduction edge, counts N from ½N₂ and O from ½O₂ at rest, and has Kumagai and Oba's correction for a charge's images. A level (q/q′) is the Fermi level at which those charges' lowest forms tie. Unless they say otherwise, levels are counted from the same method's conduction edge in the perfect cell, with its atoms at rest, so a positive one is in the band. The valence edge is that cell's highest filled level, and a level under it means that the holes would rather be in the band. Two charges' forms may lie at different places, and what is calculated from both then includes the energy of that move. The edges are from a 2×2×2 mesh through Γ. Electrons that spread over more than a quarter of the atoms are the band's, and give no value. Atoms' charges and spins, lengths and harmonic wavenumbers are r²SCAN's, the last with all but the defect's own atoms held. A free energy adds the ideal gases, those atoms' modes and an O₂'s spin states, less the chosen O's three modes for each O of the film that those atoms include or replace, and no other change in the film's vibrations or edges. To see whether the glass itself had relaxed, each of r²SCAN's forms was undone and relaxed, which can miss a gain. A form one hop away wasn't, and may include one. It's the end of a hop that was recorded, and others may end lower. In, Ga and Zn count as bonded to O, F or N within 2.65, 2.35 and 2.5 Å, and to Cl within 0.35 more. Two anions are bonded within 2.1 Å, or 2.3 with Cl. A metal's count of O leaves out an added O₂. Its bond to O is broken or made if it passes that length by 0.15 Å on both sides. Coordinates are in Å from the middle of the defect's anions, or from the O that has most of a lone hole, as are a form's distances to the chosen site and to other forms. The film's change leaves out any atom that is added or taken out, with its bonds.", "film's_making": "The film is modelled by 8 cubic, periodic and stoichiometric cells of 171 atoms, with no surface and no hydrogen of their own. A learned potential cooled each from a melt, at 10 K/ps from 1,900 to 700 K, at no pressure. r²SCAN relaxed the cells to zero pressure, though a cube keeps a shear stress of about 1 GPa, and aged them: it put a vacancy (neutral, and +2) or a proton at each O, or a hydride beside each metal atom, relaxed, undid that and relaxed again, and kept any form that was over 0.04 eV lower with no O–O or metal–metal bond. A wider search can still find lower ones. A sputtered or ALD film isn't made so, and its structure may differ.", "known_errors": "At 30 sites of ten such defects in three compositions, r²SCAN's search was repeated with up to twice the starts and other random shakes. Of their 55 forms, 51 kept their energy within 0.05 eV. The other four differed by 0.3 to 0.5 eV (20 to 35% of r²SCAN's mean gap), two each way, so a search can miss a lower form. In cells four times as large, relaxed again in r²SCAN at the lower cutoff and with no new search, 55 formation energies moved by 0.13 eV, and 39 levels by 0.12 (root mean squares; both about 9% of that gap). Those of charged added O, of two holes and of two trapped electrons moved by up to 0.5. At the same structures, 16 r²SCAN levels differed in VASP by 0.04 eV, and 47 formation energies by 0.08 (root mean squares; 3 and 6% of that gap). From each method's conduction edge, 27 two-electron levels of added O, and of N, F or Cl in an O's place, lay on average 0.60 eV higher in r²SCAN than in the RPA with G₀W₀'s edge, and 0.42 higher in HSE06 (20 and 14% of G₀W₀'s gap). DD-PBE0's and HISS's differed from the RPA's by 2 and 4% of it (root mean squares).", "lab_check": "No energy or level of this defect in an amorphous film was compared with a measurement, so those and their trends with composition are unchecked. In crystals, the enthalpies of making Zn₃N₂, GaN and InN from their metals' oxides and N₂, with O₂ given off, were compared with measured ones, at 298 K and with r²SCAN's harmonic modes. HSE06's were 8% too low (0.39 eV for each N; a root mean square), which misses our bar of 0.2 eV, DD-PBE0's 8%, r²SCAN's 6% and HISS's 3%. HSE06's changes between metals were off by 22% of the measured changes, within our bar of 50%. In crystalline ZnO, the (0/−1) level's depth under the conduction edge was compared with a measured optical threshold. HSE06's was 45% too shallow (0.95 eV), which misses our bar of 0.3 eV, r²SCAN's 72%, DD-PBE0's 30% and HISS's 27%, though a threshold can overstate a level's depth. There HSE06 puts most of the neutral form's hole on N, as is observed. The level's change between oxides is unchecked. HSE06's gap of amorphous InGaZnO₄ is 21% under measured ones, and DD-PBE0's and HISS's are 8 to 9% over.", "cell": {"atoms": "In36 Ga18 Zn18 O99", "side_Å": 13.0, "film's_density_g/cm³": 6.1}, "site": "cell 3, site 115 (In3Zn), an O that was chosen at random, apart from its cell's others", "that_O_in_the_perfect_film": {"its_metals_(and_how_many_O_each_has)": "Zn at 1.97 Å (4 O), In at 2.16 Å (5 O), In at 2.18 Å (6 O), In at 2.26 Å (6 O)", "Bader_charge_e": -1.31, "electron's_potential_energy_over_the_mean_at_O_eV": 0.05, "atoms_within_3.5_Å_of_it_xyz": "O 0.00 0.00 0.00; Zn -1.87 0.56 0.28; In -0.32 -1.82 1.12; In 0.73 -0.93 -1.83; In 0.73 2.01 0.73; O -1.35 2.41 0.11; O -2.00 -0.68 1.86; O 0.33 -2.76 -0.59; O 2.67 -0.98 -1.04; O -0.22 0.50 -3.00; O 0.17 1.42 2.83; O 2.62 1.11 1.43; O 1.16 -1.66 2.54; O 1.17 2.88 -1.29"}, "cell's_gap_eV": {"r²SCAN": 1.32, "HSE06": 2.39, "DD-PBE0": 3.25, "HISS": 3.36, "HSE06, relaxed": 2.46}, "calculated_static_permittivity_in_the_correction": 13.8, "charges": [{"charge": "+1", "starting_structures": "33", "it_is": "N bonded to an O", "bonds": ["O–N at 1.555 Å"], "its_anions": [{"atom": "O", "its_metals_(and_how_many_O_each_has)": "Zn at 1.91 Å (4 O), In at 2.28 Å (5 O), In at 2.33 Å (5 O)", "Bader_charge_e": -0.92}, {"atom": "N", "its_metals_(and_how_many_O_each_has)": "In at 2.16 Å (5 O), In at 2.18 Å (5 O), In at 2.20 Å (4 O)", "Bader_charge_e": -0.92}], "from_the_chosen_site_Å": 0.86, "film's_change": {"furthest_move": "O by 1.31 Å", "move_over_0.5_Å": "3 O, 1 Zn and 1 In", "bonds_broken": "4 In–O", "bonds_made": "1 In–O and 1 Zn–O"}, "atoms_within_3.5_Å_xyz": "O -0.53 0.56 -0.12; N 0.53 -0.56 0.12; In 1.33 1.23 1.02; Zn -1.96 0.12 1.06; In 1.14 -1.66 -1.66; In -0.08 1.56 -2.18; In 0.02 -2.37 1.27; O 1.53 2.18 -1.03; O 0.31 -0.26 -2.99; O -1.64 -1.37 2.22; O 0.56 0.73 3.07; O -3.28 -0.12 -0.36", "its_own_atoms'_wavenumbers_cm⁻¹": [776, 553, 516, 469, 263, 238], "highest_filled_Kohn–Sham_level,_where_it's_over_the_valence_edge_and_lies_at_the_defect,_from_the_conduction_edge_eV": {"r²SCAN": -0.98, "HSE06": -1.91, "DD-PBE0": -2.76, "HISS": -2.79, "HSE06, relaxed": -1.86}, "formation_energy_eV": {"r²SCAN": 5.89, "HSE06": 5.95, "DD-PBE0": 6.34, "HISS": 6.58, "HSE06, relaxed": 6.03}, "of_which_the_images'_correction_in_r²SCAN_eV": 0.06, "to_add_for_a_free_energy_eV": {"against": "1 bar of N₂ and 0.2 bar of O₂"}}, {"charge": "0", "starting_structures": "7, of which 1 shared their charge with a band, or had no bond to hold it", "its_anions": [{"atom": "N", "its_metals_(and_how_many_O_each_has)": "In at 2.18 Å (5 O), In at 2.20 Å (4 O), In at 2.20 Å (5 O), Zn at 2.22 Å (4 O)", "Bader_charge_e": -1.2, "spin": 0.7}], "atoms_with_at_least_0.1_of_the_hole's_spin": [{"atom": "N", "its_metals_(and_how_many_O_each_has)": "In at 2.18 Å (5 O), In at 2.20 Å (4 O), In at 2.20 Å (5 O), Zn at 2.22 Å (4 O)", "Bader_charge_e": -1.2, "spin": 0.7, "is_the_defect's_own_atom": true}], "from_the_chosen_site_Å": 0.1, "film's_change": {"furthest_move": "O by 0.78 Å", "move_over_0.5_Å": "1 O", "bonds_broken": "1 In–O", "bonds_made": "1 Zn–O"}, "atoms_within_3.5_Å_xyz": "N 0.00 0.00 0.00; In 0.78 1.92 0.68; In -0.40 -1.86 1.09; In 0.71 -1.00 -1.83; Zn -2.02 0.72 0.59; O -1.31 2.37 -0.20; O -2.07 -0.74 1.93; O 0.31 -2.86 -0.57; O 2.67 -1.06 -1.03; O -0.20 0.42 -3.06; O 0.17 1.33 2.83; O 2.66 1.03 1.43; O 1.12 -1.75 2.51; O 1.21 2.84 -1.35; In -0.51 2.33 -2.40", "formation_energy_eV": {"r²SCAN": 4.88, "HSE06": 4.98, "DD-PBE0": 4.99, "HISS": 5.13, "HSE06, relaxed": 5.01}}, {"charge": "−1", "starting_structures": "22", "it_is": "a nitride ion", "its_anions": [{"atom": "N", "its_metals_(and_how_many_O_each_has)": "Zn at 1.91 Å (3 O), In at 2.12 Å (4 O), In at 2.14 Å (4 O), In at 2.15 Å (5 O)", "Bader_charge_e": -1.53}], "from_the_chosen_site_Å": 0.13, "film's_change": {"furthest_move": "O by 0.62 Å", "move_over_0.5_Å": "1 O", "bonds_broken": "1 In–O", "bonds_made": "1 In–O"}, "atoms_within_3.5_Å_xyz": "N 0.00 0.00 0.00; Zn -1.85 0.45 0.13; In 0.85 1.79 0.75; In -0.29 -1.80 1.13; In 0.74 -0.94 -1.78; O -2.06 -0.74 1.90; O 0.32 -2.87 -0.53; O -1.75 2.41 -0.30; O 2.70 -1.09 -0.99; O -0.16 0.47 -3.08; O 0.19 1.33 2.89; O 2.72 0.99 1.56; O 1.12 2.83 -1.26; O 1.17 -1.75 2.61; In -0.57 2.35 -2.37", "its_own_atoms'_wavenumbers_cm⁻¹": [629, 591, 477], "highest_filled_Kohn–Sham_level,_where_it's_over_the_valence_edge_and_lies_at_the_defect,_from_the_conduction_edge_eV": {"r²SCAN": -0.88, "HSE06": -1.77, "DD-PBE0": -2.61, "HISS": -2.57, "HSE06, relaxed": -1.85}, "formation_energy_eV": {"r²SCAN": 4.26, "HSE06": 4.05, "DD-PBE0": 3.71, "HISS": 3.91, "HSE06, relaxed": 4.02}, "of_which_the_images'_correction_in_r²SCAN_eV": 0.09, "to_add_for_a_free_energy_eV": {"against": "1 bar of N₂ and 0.2 bar of O₂", "100 °C": -0.04}}], "between_the_charges'_forms_in_r²SCAN_Å": {"+1 and 0": 0.8, "+1 and −1": 0.8, "0 and −1": 0.1}, "levels_from_the_conduction_edge_eV": {"(+1/−1)": {"r²SCAN": -0.82, "HSE06": -0.95, "DD-PBE0": -1.31, "HISS": -1.34, "HSE06, relaxed": -1.01}, "(+1/0)": {"r²SCAN": -1.01, "HSE06": -0.97, "DD-PBE0": -1.35, "HISS": -1.45, "HSE06, relaxed": -1.03}, "(0/−1)": {"r²SCAN": -0.62, "HSE06": -0.92, "DD-PBE0": -1.28, "HISS": -1.23, "HSE06, relaxed": -0.99}}, "those_levels_over_the_valence_edge_eV": {"(+1/−1)": {"r²SCAN": 0.5, "HSE06": 1.44, "DD-PBE0": 1.93, "HISS": 2.02, "HSE06, relaxed": 1.45}, "(+1/0)": {"r²SCAN": 0.31, "HSE06": 1.42, "DD-PBE0": 1.9, "HISS": 1.91, "HSE06, relaxed": 1.43}, "(0/−1)": {"r²SCAN": 0.7, "HSE06": 1.46, "DD-PBE0": 1.97, "HISS": 2.13, "HSE06, relaxed": 1.47}}, "correlation_energy_U,_the_second_electron's_level_less_the_first's_eV": {"r²SCAN": 0.38, "HSE06": 0.04, "DD-PBE0": 0.07, "HISS": 0.23, "HSE06, relaxed": 0.04}, "stablest_of_these_charges_at_the_conduction_edge,_before_any_hop": {"r²SCAN": "−1", "HSE06": "−1", "DD-PBE0": "−1", "HISS": "−1", "HSE06, relaxed": "−1"}, "those_methods_agree_on_it": true, "formation_energy_of_this_site's_bare_vacancy,_before_any_settling_elsewhere,_by_charge_eV": {"+2": {"r²SCAN": 3.19, "HSE06": 3.28, "DD-PBE0": 4.04, "HISS": 4.29, "HSE06, relaxed": 3.4}, "0": {"r²SCAN": 3.76, "HSE06": 3.56, "DD-PBE0": 3.61, "HISS": 4.02, "HSE06, relaxed": 3.57}}, "energy_of_filling_it_from_½N₂,_with_electrons_at_the_conduction_edge_eV": {"from charge 0 to −1": {"r²SCAN": 0.49, "HSE06": 0.49, "DD-PBE0": 0.1, "HISS": -0.11, "HSE06, relaxed": 0.44}, "from charge +2 to −1": {"r²SCAN": 1.07, "HSE06": 0.77, "DD-PBE0": -0.32, "HISS": -0.38, "HSE06, relaxed": 0.62}}, "note_on_the_runs": "A run of rough relaxations has up to four, with the time of all and the steps of the longest.", "run_times": ["rough r²SCAN relaxations of a search, in our DFT code, 31 runs (171 atoms): 130 to 2,859 s each on 4 vCPUs (AMD EPYC, Intel Xeon).", "relaxations with a learned potential, and not DFT, 2 runs (171 atoms): 7 to 9 s each on one shared H100.", "r²SCAN relaxation and single point, in our DFT code, 4 runs (171 atoms): 244 to 520 s each on 8 vCPUs (AMD EPYC, Intel Xeon).", "single points in HSE06, DD-PBE0, HISS, with the search for lower states, in our DFT code, 3 runs (171 atoms): 44 to 112 s each on one H100.", "HSE06 relaxation and single point, in our DFT code, 3 runs (171 atoms): 24 to 54 s each on one H100.", "r²SCAN force constants by finite differences, in our DFT code, 3 runs (171 atoms): 305 to 541 s each on 8 vCPUs (AMD EPYC, Intel Xeon).", "the molecule N₂ in each method, with its modes, in our DFT code (2 atoms): 489 s on 8 vCPUs (Intel Xeon).", "the molecule O₂ in each method, in our DFT code (2 atoms): 291 s on 8 vCPUs (AMD EPYC).", "rough r²SCAN relaxations of a search, in our DFT code (171 atoms): 52 s on 8 vCPUs (AMD EPYC).", "single points in HSE06, DD-PBE0, HISS, with the search for lower states, in our DFT code (171 atoms): 40 s on one H200.", "HSE06 relaxation and single point, in our DFT code (171 atoms): 24 s on one H200.", "single points in r²SCAN, HSE06, DD-PBE0, HISS, with the search for lower states, in our DFT code (171 atoms): 134 s on one H200.", "single points in HSE06, with the search for lower states, in our DFT code (171 atoms): 36 s on one H200."]}